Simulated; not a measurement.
{"formula": "CsV2O4(IO3)3", "space_group": "Ima2", "property": "elastic stiffness", "method": {"name": "r²SCAN, from the stresses under small strains with the atoms relaxed, at 0 K", "program": "dft", "known_error": "In our tests of r²SCAN on semiconductors and insulators without moments, the bulk modulus was typically 6% from the measured one (167 crystals), and the shear modulus 4%, mostly too high (57)."}, "notes": ["The values leave out spin–orbit coupling.", "The remaining notes are on the crystal's structure and ground state.", "The gap in r²SCAN is typically 20 to 30% too narrow, by our tests."], "caution": "Some of these results are doubtful; see the notes after them.", "structure": {"cell": {"a": 13.883, "b": 10.477, "c": 8.155}, "sites": [["Cs", "4b", 0.25, 0.1087, 0.0002], ["V", "8c", 0.129, 0.0169, 0.492], ["I", "4b", 0.25, 0.7312, 0.2198], ["I", "8c", 0.0075, 0.2446, 0.2661], ["O", "4a", 0, 0, 0.5299], ["O", "4b", 0.25, 0.5134, 0.9119], ["O", "4b", 0.25, 0.6718, 0.4256], ["O", "8c", 0.0198, 0.1662, 0.9524], ["O", "8c", 0.0979, 0.6454, 0.8082], ["O", "8c", 0.1041, 0.123, 0.3005], ["O", "8c", 0.1517, 0.1276, 0.6227], ["O", "8c", 0.1491, 0.6286, 0.1467]], "relaxed_in": "r²SCAN", "starting_structure": "a measured one from the Crystallography Open Database"}, "values": {"bulk_modulus_GPa": null, "shear_modulus_GPa": null, "young_modulus_GPa": null, "poisson_ratio": null, "elastically_stable": null, "elastic_constants_GPa": null, "density_g_per_cm3": 4.61}, "ground_state": {"method": "r²SCAN", "program": "dft", "energy_above_hull_meV_per_atom": 0, "magnetic_order": "none"}, "notes_on_the_results": {"notes": ["A strain of about 1% moves atoms by up to 0.12 Å, which gains up to 3 meV per atom, so the crystal is unstable or nearly so, and there are no reliable elastic constants.", "A linear fit to the stresses all the same gives, in GPa, C₁₁ = 182, C₁₂ = 26.3, C₁₃ = 15.4, C₂₂ = 54.7, C₂₃ = 5.7, C₃₃ = 52.9, C₄₄ = 16.1, C₅₅ = 13.1, C₆₆ = 30.2 (atoms relaxed under strains of about 1%, x along a and y in the plane of a and b). Hill's mean of those gives a bulk modulus of 36.0 GPa and a shear modulus of 24.4 GPa. These numbers may be far off, and don't count as results."]}, "run_times": {"this_property": ["r²SCAN relaxation in a fixed cell for the elastic constants, 6 runs (38 atoms, 45 k-points): from 1.9 min (9 steps) to 3.3 min (8 steps) on 16 vCPUs (Intel Xeon), summing to 16 min.", "r²SCAN single point for the elastic constants (38 atoms, 45 k-points): 28 s on 16 vCPUs (Intel Xeon).", "Together these used 4.3 vCPU-hours."]}}